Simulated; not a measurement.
{"formula": "H4B2O4", "space_group": "P2_1/c", "property": "relaxed structure and ground state", "method": {"name": "optB86b-vdW", "program": "VASP 6.6.1", "in_general": "The crystal is relaxed with density functional theory in VASP, a plane-wave PAW code, using optB86b-vdW, a nonlocal van der Waals functional, with spin. DFT starts from a learned potential's guess (PET-MAD or PET-OMat) where that lies near the starting structure, and from the starting structure too where the guess goes far. A few collinear magnetic orders are tried wherever a moment survives, and the relaxation keeps the starting symmetry unless such an order lowers it. All this is at 0 K, for perfectly ordered crystals, without zero-point energy, spin–orbit coupling or a Hubbard U. VASP gives the energies, forces and stresses, and our own optimiser moves the atoms and the cell, with the stress corrected for the finite cutoff."}, "notes": ["Its formula, as written here, counts as 2 formula units."], "values": {"volume_Å3_per_atom": 8.67, "density_g_per_cm3": 1.72, "formation_energy_eV_per_atom": -1.405, "band_gap_eV": 4.66, "least_direct_gap_eV": 4.67, "magnetic_order": "none"}, "structure": {"cell": {"a": 7.209, "b": 7.637, "c": 6.927, "beta": 114.63}, "sites": [["H", "4e", 0.0677, 0.1989, 0.0622], ["H", "4e", 0.2011, 0.5666, 0.697], ["H", "4e", 0.3355, 0.6211, 0.3487], ["H", "4e", 0.3779, 0.1586, 0.8803], ["B", "4e", 0.0794, 0.5769, 0.0853], ["B", "4e", 0.4243, 0.0822, 0.4224], ["O", "4e", 0.0534, 0.7445, 0.5609], ["O", "4e", 0.2457, 0.0557, 0.2432], ["O", "4e", 0.25, 0.5229, 0.2595], ["O", "4e", 0.4776, 0.2459, 0.9762]], "relaxed_in": "optB86b-vdW", "starting_structure": "a measured one from the Crystallography Open Database", "before_relaxation": {"space_group": "P2_1/c", "cell": {"a": 7.409, "b": 7.666, "c": 7.042, "beta": 116.04}, "sites": [["H", "4e", 0.048, 0.211, 0.042], ["H", "4e", 0.208, 0.546, 0.708], ["H", "4e", 0.328, 0.605, 0.334], ["H", "4e", 0.392, 0.176, 0.901], ["B", "4e", 0.08, 0.5763, 0.0839], ["B", "4e", 0.4235, 0.0816, 0.4243], ["O", "4e", 0.0537, 0.7468, 0.5591], ["O", "4e", 0.2462, 0.0551, 0.2479], ["O", "4e", 0.2498, 0.5226, 0.2543], ["O", "4e", 0.4758, 0.2485, 0.9797]]}}, "measured": ["Measured at an unlisted temperature: a = 7.409 Å, b = 7.666 Å, c = 7.042 Å and β = 116.04° (Baber et al., New Journal of Chemistry, 2003; COD 7050579). The relaxed volume is 3.5% smaller. In the measured cell, the relaxed fractional coordinates put every atom but H within 0.04 Å of its measured place, and every H within 0.20 Å. A measured place of H is often rough, above all where it was found with X-rays, which hardly see H and put it too near the atom that it is bonded to."], "notes_on_the_results": {"notes": ["Relaxed H₄B₂O₄ (its formula unit is taken as H₂BO₂): space group P2_1/c, 40 atoms in the primitive cell, 8.67 Å³ per atom, 1.72 g/cm³", "Neighbours: H1 has 1 O at 0.99 Å, and faces 1 O at 1.75 Å (O–H···O 162°). H2, H3 and H4 have 1 O at 1.00 Å, and face 1 O at 1.68 to 1.74 Å (O–H···O 161 to 166°). B1 and B2 have 2 O at 1.38 Å (115 to 116° apart) and 1 B at 1.72 Å. O1, O2, O3 and O4 have 1 H at 0.99 to 1.00 Å and 1 B at 1.38 Å.", "The strongest bonds, judged by their lengths, form separate H₄B₂O₄ groups, and the shortest contact between those is H–O at 1.68 Å. Between atoms other than H it is O–O at 2.67 Å.", "DFT ends in this structure both from the starting structure and from a learned potential's guess.", "Formation energy: −1.405 eV per atom, from H₂ molecules, α-rhombohedral B (space group R-3m) and O₂ molecules.", "Magnetism: no moments survive from a start with parallel spins.", "Band gap (optB86b-vdW): 4.66 eV, indirect, from a point near k = (0.17, 0, −0.38) to Γ. The least direct gap is 4.67 eV, at Γ. Here k is in the reciprocal axes of the conventional cell."]}, "run_times": {"this_calculation": ["The learned potential PET-MAD, first guess at the structure, which DFT may not use (40 atoms): 18 s on 4 vCPUs (AMD EPYC).", "VASP, optB86b-vdW single point, 2 runs (40 atoms, 16 k-points, spin-polarised, light settings): 80 s to 1.8 min each on 32 vCPUs (Intel Xeon).", "The learned potential PET-OMat, finite-difference Hessian to precondition DFT's relaxation, 3 runs (40 atoms): 13 to 24 s each on 4 vCPUs, summing to 57 s.", "VASP, optB86b-vdW relaxation, 3 runs (40 atoms): from 5.5 min (16 k-points, 5 steps) to 9.6 min (8 k-points, 12 steps) on 32 vCPUs (Intel Xeon), summing to 21 min.", "VASP, optB86b-vdW single point with band energies (40 atoms, 36 k-points, bands at 104 k-points): 6.9 min on 32 vCPUs (Intel Xeon).", "Together these used 17 vCPU-hours."]}}